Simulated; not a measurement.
{"material": "amorphous Si₇₇C₁₅H₈ at 2.190 g/cm³", "nominal_atomic_percent": {"C": 15.0, "H": 8.0, "Si": 77.0}, "how_its_cells_were_made": "Learned potentials (NEPs) cooled 6 melts of about 106 atoms (starting temperature 2900 to 3400 K) at 6.8 to 430 K/ps, at the stated density. Of several coolings of each, the amorphous one of lowest energy was annealed by the learned potential PET-MAD. The amorphous ones were 1 from NEP89 and 5 from the NEP fitted to PBEsol. VASP, in r²SCAN+rVV10 without spin, then relaxed each glass's atoms at 0 K. Springs hindered gas molecules from forming while it was hot. The density is an input. So fast a quench leaves far more dangling bonds than a real film has, and the composition may really crystallise or unmix.", "cell": "Number 3 of 6. One cell's values scatter about the glass's.", "atoms_in_the_cell": {"C": 16, "H": 10, "Si": 84}, "structure": {"method": "A learned potential's quench, last relaxed in r²SCAN+rVV10 by our DFT code.", "cubic_cell_side_angstrom": 12.477, "positions_angstrom": {"C": [[7.85, 6.2, 6.24], [5.06, 2.08, 8.27], [2.55, 3.03, 6.48], [6.94, 4.32, 3.79], [6.04, 6.05, 8.9], [9.2, 3.49, 5.54], [1.69, 7.59, 4.65], [3.0, 4.65, 8.57], [5.22, 4.43, 6.31], [7.02, 1.86, 5.8], [3.06, 5.08, 4.3], [7.77, 3.63, 7.85], [10.58, 5.26, 7.68], [8.46, 1.64, 2.93], [3.76, 7.02, 6.89], [5.57, 6.91, 4.42]], "H": [[0.54, 4.23, 4.41], [4.5, 3.05, 10.79], [7.26, 10.37, 3.97], [10.21, 0.45, 9.8], [9.99, 7.14, 4.72], [0.86, 3.16, 12.17], [4.96, 9.35, 5.79], [10.67, 1.4, 1.24], [3.86, 6.3, 0.28], [3.11, 11.28, 5.47]], "Si": [[7.9, 11.24, 5.02], [11.15, 4.09, 9.12], [1.71, 11.41, 8.47], [0.37, 8.13, 7.56], [10.57, 0.75, 6.98], [5.16, 7.89, 6.02], [12.24, 10.23, 8.29], [3.18, 10.9, 0.38], [6.71, 9.79, 10.14], [2.5, 9.08, 11.58], [7.85, 2.82, 4.39], [9.54, 2.68, 1.74], [0.08, 5.68, 10.3], [4.51, 5.51, 7.75], [4.21, 2.3, 3.22], [3.25, 2.76, 8.27], [9.48, 6.7, 11.64], [11.26, 6.8, 8.65], [8.86, 9.68, 6.46], [0.14, 9.06, 12.13], [1.13, 1.87, 0.42], [6.18, 3.02, 7.03], [4.74, 10.49, 2.23], [6.86, 1.05, 11.97], [1.52, 4.49, 3.3], [7.16, 6.99, 12.36], [8.62, 2.22, 6.82], [2.57, 9.83, 2.57], [6.21, 0.2, 5.63], [8.09, 10.8, 1.4], [0.79, 11.05, 3.4], [10.88, 3.67, 4.81], [2.53, 0.57, 11.62], [7.11, 7.55, 3.48], [10.5, 4.75, 2.76], [1.71, 1.11, 9.4], [6.41, 5.41, 5.21], [12.27, 1.92, 8.17], [12.12, 10.85, 1.33], [9.44, 0.2, 3.77], [0.86, 0.83, 4.1], [10.15, 10.71, 2.61], [8.67, 7.62, 5.24], [2.38, 5.96, 9.77], [3.81, 3.65, 5.24], [4.75, 12.43, 11.58], [9.81, 8.17, 9.83], [1.91, 2.29, 2.6], [8.05, 8.93, 8.49], [8.88, 4.8, 6.85], [1.69, 4.63, 7.06], [6.65, 8.93, 1.61], [5.31, 0.16, 3.36], [8.12, 5.42, 2.73], [4.92, 0.24, 7.67], [7.17, 0.56, 1.96], [4.21, 6.13, 3.25], [5.83, 7.33, 10.43], [1.5, 1.53, 6.27], [11.21, 1.36, 4.79], [0.02, 7.73, 5.3], [11.85, 6.73, 12.34], [5.52, 4.23, 2.46], [7.13, 4.42, 9.42], [11.52, 9.87, 4.53], [2.53, 6.32, 5.63], [11.67, 0.43, 0.28], [10.84, 10.88, 6.59], [2.63, 7.78, 8.21], [6.89, 7.15, 7.55], [11.26, 9.95, 10.39], [9.2, 4.52, 10.62], [10.26, 12.01, 10.99], [8.33, 3.04, 12.24], [4.96, 11.18, 9.53], [2.86, 12.15, 6.66], [3.06, 9.79, 9.41], [7.02, 4.77, 0.73], [5.72, 2.54, 10.06], [8.03, 11.41, 11.58], [0.06, 6.04, 2.07], [11.91, 5.2, 6.32], [3.67, 7.01, 11.45], [2.08, 7.53, 2.89]]}}, "density": {"method": "It's an input.", "g_per_cm3": 2.19}, "pressure": {"method": "The static pressure at that density, in r²SCAN+rVV10 by our DFT code.", "known_error": "It was within 1.5 GPa of VASP's in 19 films. It depends on the quench, and isn't a prediction of a deposited film's stress.", "gpa": -2.9}, "thermal_conductivity": {"method": "Calculated by the harmonic theory of Allen and Feldman, in r²SCAN+rVV10 without spin, by our plane-wave PAW DFT code. That relaxed the cell's atoms again at its volume, to 0.003 eV/Å, and found its force constants by perturbation theory, at 500 eV and the k-point (¼, ¼, ¼). They were interpolated to 4×4×4 wavevectors, with the long-ranged forces of the Born charges. A mode's diffusivity sums its couplings to the others by the heat flux, and we gave that sum's delta function a Gaussian's standard deviation of 1.1 meV, which is four spacings of the lower half of the modes. The modes have Bose–Einstein statistics, and the structure is frozen at every temperature. Anharmonicity, the long free paths of sound waves, any electrons' heat and a film's interfaces are left out.", "known_error": "It failed its check, and can read far too low. For 17 films of silicon nitride, silicon and carbon at room temperature, it gave a median 0.7 of the measured value, and 0.4 to 1.0 for eight in ten. It told them apart no better than one constant does. Hydrogenated silicon came out at a third of the measured value, and a bulk diamond-like carbon at under a tenth. Three carbon films read 0.8 to 1.5 at room temperature, and 0.4 to 0.9 at 100 K.", "cautions": ["Some of these results are doubtful; see the notes after them."], "at_300_k_w_per_m_k": 0.622, "along_x_y_and_z_at_300_k_w_per_m_k": [0.72, 0.596, 0.551], "by_temperature_w_per_m_k": {"100 K": 0.365, "150 K": 0.485, "200 K": 0.554, "250 K": 0.596, "300 K": 0.622, "400 K": 0.652, "500 K": 0.667, "600 K": 0.676}, "notes_on_the_results": {"cautions": ["In this cell, halving or doubling the Gaussian changes the value at 100 K by 13%."]}}, "dielectric_response": {"method": "Perturbation theory in r²SCAN+rVV10 by our DFT code, on a shifted 2×2×2 mesh, with the ions' part from the harmonic modes at Γ. One soft mode can dominate that part in a cell.", "known_error": "These weren't checked against measurements, and defect levels in a quenched cell's gap can inflate them. In 16 cells the electronic constant was a median 7% above that of a method in VASP, and the static one 11%.", "electronic_dielectric_constant": 15.2, "static_dielectric_constant": 19.4, "mean_born_charges_e": {"C": -3.18, "H": -0.76, "Si": 0.7}}, "run_times": ["r²SCAN+rVV10 relaxation, perturbation theory with a field and Allen–Feldman sums in our DFT code (110 atoms): 1,712 s on 16 vCPUs (AMD EPYC)."]}